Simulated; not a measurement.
{"title": "C₂H₅* + H* → C₂H₆(g), at two neighbouring top atoms (N–C₂H₅ and N–H) on otherwise H-covered AlN(000-1)", "sort": "recombinative desorption", "process": "epitaxy on AlN from the vapour, or its doping, pretreatment or contamination", "equation": "C₂H₅* + H* → C₂H₆(g)", "surface": "H-covered AlN(000-1): the face that ends in N. Three top atoms in four bear H, except at the reacting site. The site is two neighbouring top atoms (N and N), of which the first bears C₂H₅ and the second H. In the equation, * marks a group on the surface.", "series": [{"series": "recombinative desorption, as the reaction changes (crystal: AlN; face: (000-1); cover of the other sites: H; site: two neighbouring top atoms)", "what_changes": "the reaction", "here": "C₂H₅* + H* → C₂H₆(g), at two neighbouring top atoms (N–C₂H₅ and N–H), with one top atom in four uncovered"}, {"series": "recombinative desorption, as the crystal changes (reaction: C₂H₅* + H* → C₂H₆(g); face: (000-1); cover of the other sites: H; at two neighbouring top atoms (N–C₂H₅ and N–H), with one top atom in four uncovered)", "what_changes": "the crystal", "here": "AlN"}, {"series": "recombinative desorption, as the face changes (reaction: C₂H₅* + H* → C₂H₆(g); crystal: AlN; cover of the other sites: H)", "what_changes": "the face", "here": "(000-1), at two neighbouring top atoms (N–C₂H₅ and N–H), with one top atom in four uncovered"}], "method": {"slab": "The slab has 8 atomic layers, and was built at the bulk's r²SCAN+rVV10 lattice constants. Its lowest two layers are held, as is the underside's ending of H on three dangling bonds in four and NH₃ on the fourth. The top's reconstruction and cover were chosen, and weren't tested against others. For this record DFT relaxed all but the 45 held atoms of the slab's 132 (Al₄₈C₂H₃₁N₅₁), in a periodic cell of 10.75 by 10.75 Å at 120° (1.00 nm²) that is 27.5 Å high. Any DFT that went into making the slab beforehand, as for its lattice constants, was done in our DFT code, another plane-wave PAW code.", "dft": "Plane-wave PAW DFT in VASP 6.6.1, with a cutoff of 500 eV, a 2×2 mesh of k-points shifted from Γ by 0.5 and 0.5 of a step, Gaussian smearing of 0.02 eV and a dipole correction. Each gas is one molecule in a box, at the same cutoff. The PAW datasets are VASP's Al, C_GW_new, H_GW and N_GW_new, whose projectors are applied in real space on slabs. Structures were converged on r²SCAN+rVV10's own forces, to 0.03 eV/Å unless a doubt says otherwise, by our optimiser, in which a learned potential only chooses the next point. Each energy is then a single point from a fresh start, with its total moment held at a whole number. Where a closed shell on a slab had orbitals that polarise easily, or a narrow gap, a start with opposed moments was tried too, and a triplet if that won, if the gap was narrow or, in r²SCAN+rVV10, if one atom had filled and empty levels close together. A molecule with a small gap was tried at other total moments. Other methods began from r²SCAN+rVV10's moments, and on a slab kept an open shell's total. The lowest state is given, and that search can miss a lower one. The values in HSE06-D3(BJ), rev-vdW-DF2 and RPBE are such single points on r²SCAN+rVV10's structures, and not those methods' own minima or saddles. RPBE has no dispersion term, so can put a state that dispersion binds, as it does a large adsorbed molecule, far too high. Short launches in RPBE start each run, seed its spins, and print the charges of r²SCAN+rVV10's orbitals, which they then hold still. Their energies and forces, of which VASP can warn, aren't used.", "search": "Paths were searched with the potential PET-MAD (PET-MAD-S 1.6, learned from r²SCAN without spin), with D3(BJ) added. From 1 choice of reacting atoms it relaxed 289 poses with the bonds half made, tried to climb from 7 of them to saddles, and drove the bonds from 30 other starts, and found 5 paths, repeats included. One of the lowest paths was then tried in DFT. A path, or another reaction altogether, may exist.", "zero_point_terms": "They are harmonic, from the vibrations of 15 atoms at and around the reacting bonds, with all the others held. Each is for r²SCAN+rVV10's own states, and needn't suit a method whose value is between others. DFT's are from central differences of 0.03 Å, which soften the turning of an X–H, so that a free H₂'s or HF's reads up to about 200i cm⁻¹. "}, "known_errors": ["This sort of step missed our check against measurements. Against 6 measured barriers to the desorption of H₂ from Si, Ge and diamond, and of HCl and HBr from Ge, with zero-point terms added and the lowest of our mechanisms for each, r²SCAN+rVV10 was off by 0.33 eV on average (15% of their mean size), and too high in 4. On the same structures the error was 0.34 eV (15%) in HSE06-D3(BJ), 0.43 eV (19%) in rev-vdW-DF2, 0.49 eV (21%) in RPBE. Of 8 differences over 0.3 eV between those cases, r²SCAN+rVV10 had the right sign in 8, and was off by 0.63 eV (39%) on average. Most of the references rest on desorption peaks with an assumed prefactor, and are uncertain by about 15%. The largest misses, on diamond, are each for one mechanism. These checks, and any counts of repeated searches, are from calculations in our DFT code, another code. On our DFT code's structures for 81 cases, VASP's barriers and energies differed from that code's by a mean 0.016 eV in r²SCAN+rVV10 (1.4% of their mean size), by 0.009 eV or less in HSE06-D3(BJ) and RPBE (under 1%), and by 0.031 eV in rev-vdW-DF2 (3%). In the 38 quickest of 64 cases that were repeated whole, r²SCAN+rVV10's values differed by a median 0.013 eV (1%). But three of those searches ended with another path or site, and had values up to fourfold, or 1.5 eV, apart.", "In 94 random steps of this kind, a second search with two to four times the tries found a path more than 0.1 eV lower, or one with no barrier, in 6, where barriers averaged 1.0 eV. Six slower ones hadn't ended, and neither search can find a mechanism that wasn't among its routes.", "In our DFT code, a finer k-mesh moved barriers and reaction energies by under 0.01 eV on average (under 1%), and by 0.17 eV at most.", "Energies are electronic ones, extrapolated to no smearing, with no zero-point, thermal or entropy terms and no spin–orbit coupling. They hold for this slab and coverage, and the slab's size wasn't varied for this case."], "reacting_bonds": {"where_the_product's_search_began": "the two groups join and leave", "bonds_to_form": ["C126–H125"], "bonds_to_break": ["N5–C126", "N3–H125"]}, "outcome": "No path for this step was found, so the barrier is unknown. One search ended thus: “It reacted in another way first.” The product is the lowest that a separate search with the potential found, relaxed by DFT.", "values": [{"quantity": "barrier", "definition": "No path was found.", "eV": null}, {"quantity": "reaction energy", "definition": "The energy of the products apart less that of the surface before the step. It's negative where the step releases energy. The surface after is the lowest of 2 relaxed forms.", "eV": {"r²SCAN+rVV10": 3.76, "HSE06-D3(BJ)": 4.15, "rev-vdW-DF2": 3.82, "RPBE": 2.96}, "agreement": "The slab's 3 methods with dispersion agree on the sign, and span 0.39 eV, or 10% of r²SCAN+rVV10's value. RPBE, without dispersion, has the same sign as r²SCAN+rVV10.", "zero_point_term_to_add_eV": {"r²SCAN+rVV10": -0.14}}], "notes": ["HSE06-D3(BJ)'s exact exchange is on VASP's coarser grid (PRECFOCK = Fast). "], "states": {"about": "All of these are r²SCAN+rVV10's, unless a key names another method. An atom's number is its place in the cell, and a bonded neighbour is any atom within about 1.3 times the sum of the covalent radii, which at a saddle can be a mere contact. Energies count from the surface before the step, with any arriving gas far away. An atom's moment is that within its Voronoi cell. A slab's gap and edges are those of the whole thin slab at its k-points, surface states and underside included, so they aren't the material's own. Those points omit Γ, so they can overstate even the slab's gap, and serve only to compare states. Where a molecule has no bound empty level, its LUMO is a state of its box. The dipole is the whole cell's, and is positive where its positive end is on top. Bader's charges are from VASP's smooth valence density, in basins that critic2 found, and in tests lay up to 0.23 e from those of our DFT code (about 6% of Si's, and 10% of H's). ", "in_order": [{"state": "the surface before the step", "is": "a minimum", "energy_eV": 0.0, "lengths_Å": {"C126–H125": 2.94, "N5–C126": 1.5, "N3–H125": 1.02}, "bonded_neighbours_Å": {"N3": "H125 1.02, Al14 1.89, Al17 1.91, Al15 1.91", "N5": "C126 1.50, Al18 1.90, Al19 1.93, Al15 1.93", "H125": "N3 1.02", "C126": "H132 1.10, H131 1.10, N5 1.50, C127 1.52"}, "bader_charges_e": {"N3": -2.03, "N5": -1.92, "H125": 0.41, "C126": 0.3}, "gap_eV": {"r²SCAN+rVV10": 3.64, "HSE06-D3(BJ)": 4.17}, "band_edges_from_the_vacuum_eV": {"r²SCAN+rVV10": {"highest_filled": -4.3, "lowest_empty": -0.67}, "HSE06-D3(BJ)": {"highest_filled": -4.82, "lowest_empty": -0.64}}, "dipole_e_Å": 1.0}, {"state": "the surface after the step", "is": "a minimum", "bonded_neighbours_Å": {"N3": "Al14 1.86, Al15 1.87, Al17 1.88", "N5": "Al18 1.86, Al15 1.87, Al19 1.88"}, "bader_charges_e": {"N3": -1.76, "N5": -1.76}, "moments_muB": {"cell": 2.0, "N3": 0.78, "N5": 0.78, "N27": 0.11}, "gap_eV": {"r²SCAN+rVV10": 0.56, "HSE06-D3(BJ)": 1.4}, "band_edges_from_the_vacuum_eV": {"r²SCAN+rVV10": {"highest_filled": -4.62, "lowest_empty": -4.06}, "HSE06-D3(BJ)": {"highest_filled": -5.03, "lowest_empty": -3.64}}, "dipole_e_Å": 0.81}, {"state": "the leaving gas", "is": "a molecule of C₂H₆", "lengths_Å": {"C126–H125": 1.09}, "bonded_neighbours_Å": {"H125": "C126 1.09", "C126": "H131 1.09, H132 1.09, H125 1.09, C127 1.52"}, "bader_charges_e": {"H125": -0.07, "C126": 0.11}, "homo_lumo_gap_eV": {"r²SCAN+rVV10": 8.32, "HSE06-D3(BJ)": 8.75}}]}, "structures": {"about": "Positions in Å of the reacting groups and the atoms that hold them, with the vacuum along +z. The slab is periodic in its plane, so two bonded atoms may be printed a cell apart. The minima and saddles are r²SCAN+rVV10's.", "the surface before the step": "N3 -0.89 1.55 16.32; N5 1.78 3.10 16.42; Al14 -1.79 0.00 15.72; Al15 0.93 1.50 15.74; Al17 -1.86 3.10 15.76; Al18 3.57 3.11 15.76; Al19 0.94 4.70 15.78; H125 -0.89 1.53 17.34; C126 1.63 2.95 17.90; C127 2.54 3.79 18.78; H128 2.25 3.69 19.83; H129 3.59 3.46 18.71; H130 2.48 4.85 18.50; H131 0.59 3.19 18.18; H132 1.77 1.89 18.17", "the surface after the step": "N3 -0.90 1.55 16.13; N5 1.79 3.11 16.13; Al14 -1.81 -0.02 15.72; Al15 0.94 1.48 15.77; Al17 -1.86 3.12 15.76; Al18 3.61 3.10 15.72; Al19 0.92 4.73 15.76"}, "run_times": ["relaxations with the learned potential PET-MAD and D3(BJ) (132 atoms): 53 s on 8 vCPUs (Intel Xeon).", "search for the step's paths with the learned potential PET-MAD and D3(BJ), 2 runs (132 atoms): 4,367 to 6,200 s each on 16 vCPUs (AMD EPYC).", "r²SCAN+rVV10 relaxation in VASP, with the learned potential PET-MAD choosing the steps, 6 runs (124 to 132 atoms): 498 to 3,118 s each on 32 vCPUs (AMD EPYC, Intel Xeon).", "r²SCAN+rVV10 single point in VASP, after a rough start in RPBE, 7 runs (124 to 132 atoms): 589 to 9,231 s each on 32 vCPUs (AMD EPYC, Intel Xeon).", "r²SCAN+rVV10 search for saddles and their ends in VASP, with the learned potential PET-MAD choosing the steps, 2 runs (132 atoms): 22,209 to 31,899 s each on 32 vCPUs (AMD EPYC, Intel Xeon).", "search for the lowest product with the learned potential PET-MAD and D3(BJ) (132 atoms): 259 s on 16 vCPUs (AMD EPYC).", "r²SCAN+rVV10 relaxation of a molecule in VASP, with the learned potential PET-MAD choosing the steps (8 atoms): 133 s on 8 vCPUs (AMD EPYC).", "r²SCAN+rVV10 single point of a molecule in VASP, after a rough start in RPBE (8 atoms): 117 s on 8 vCPUs (AMD EPYC).", "rev-vdW-DF2 single point of a molecule in VASP, after a rough start in RPBE (8 atoms): 30 s on 8 vCPUs (AMD EPYC).", "RPBE single point of a molecule in VASP, after a rough start in RPBE (8 atoms): 16 s on 8 vCPUs (AMD EPYC).", "HSE06-D3(BJ) single point of a molecule in VASP, after a rough start in RPBE (8 atoms): 22 s on 8 vCPUs (AMD EPYC).", "rev-vdW-DF2 single point in VASP, after a rough start in RPBE (132 atoms): 346 s on 16 vCPUs (Intel Xeon).", "RPBE single point in VASP, after a rough start in RPBE (132 atoms): 256 s on 16 vCPUs (Intel Xeon).", "HSE06-D3(BJ) single point in VASP, after a rough start in RPBE, 2 runs (124 to 132 atoms): 3,033 to 14,965 s each on 32 vCPUs (AMD EPYC).", "rev-vdW-DF2 single point in VASP, after a rough start in RPBE (124 atoms): 1,626 s on 32 vCPUs (AMD EPYC).", "RPBE single point in VASP, after a rough start in RPBE (124 atoms): 621 s on 32 vCPUs (AMD EPYC).", "r²SCAN+rVV10 force constants by finite differences in VASP, 2 runs (124 to 132 atoms): 9,714 to 13,563 s each on 32 vCPUs (AMD EPYC, Intel Xeon).", "r²SCAN+rVV10 force constants by finite differences in VASP (8 atoms): 843 s on 8 vCPUs (AMD EPYC)."]}